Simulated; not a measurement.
{"material": "amorphous Al₈₀Hf₂₀ oxynitride with 50% N", "nominal_atomic_percent": {"Al": 35.09, "Hf": 8.77, "N": 28.07, "O": 28.07}, "how_its_cells_were_made": "The learned potential PET-MAD-S 1.6 cooled 6 melts of about 99 atoms (starting temperature 4000 to 4400 K) at 88 to 280 K/ps, with its pressure corrected to DFT's, to 45% of their starting temperature, and then to 300 K in a few ps. VASP, in r²SCAN+rVV10 without spin, then relaxed each glass's atoms and volume at 0 K. Springs kept the hot anions from pairing. So fast a quench leaves more disorder than a real glass has, and the composition may really crystallise or unmix.", "cell": "Number 6 of 6. One cell's values scatter about the glass's.", "atoms_in_the_cell": {"Al": 37, "Hf": 9, "N": 29, "O": 30}, "structure": {"method": "A learned potential's quench, last relaxed in r²SCAN+rVV10 by our DFT code.", "cubic_cell_side_angstrom": 10.525, "positions_angstrom": {"Al": [[4.87, 2.25, 5.26], [8.35, 6.86, 5.9], [2.62, 0.68, 6.93], [2.97, 6.3, 1.04], [3.3, 6.65, 4.21], [9.93, 1.07, 2.74], [4.9, 3.86, 0.8], [7.57, 3.67, 9.51], [8.44, 9.55, 10.31], [8.18, 0.95, 8.68], [0.5, 5.12, 6.26], [8.07, 6.71, 8.85], [10.48, 6.13, 0.63], [0.95, 6.1, 3.09], [5.62, 0.31, 0.1], [5.36, 0.07, 7.34], [6.43, 0.35, 3.11], [5.62, 5.07, 5.68], [4.96, 5.18, 9.1], [8.89, 3.88, 7.17], [4.38, 2.52, 8.67], [3.74, 4.16, 3.33], [4.08, 1.46, 2.36], [7.78, 9.55, 6.51], [1.79, 4.85, 9.06], [9.09, 8.75, 2.79], [0.51, 9.95, 8.46], [7.48, 1.84, 1.17], [4.05, 9.04, 2.21], [2.37, 7.77, 7.41], [2.0, 1.32, 3.79], [3.35, 5.55, 6.62], [10.07, 3.4, 0.69], [7.48, 2.66, 4.57], [10.08, 3.93, 3.51], [0.22, 2.57, 8.49], [7.33, 4.67, 2.21]], "Hf": [[6.03, 7.31, 0.52], [3.97, 9.25, 5.2], [1.06, 9.32, 1.47], [0.29, 8.97, 5.07], [2.1, 1.58, 0.21], [5.47, 7.78, 7.51], [3.52, 9.37, 9.56], [10.44, 1.61, 5.9], [6.61, 7.62, 3.72]], "N": [[0.27, 3.45, 6.91], [10.5, 9.93, 3.28], [7.75, 7.83, 7.33], [0.3, 2.22, 3.9], [7.43, 0.58, 10.32], [1.73, 5.89, 7.41], [3.43, 9.64, 7.4], [5.01, 9.14, 0.67], [3.96, 1.0, 9.75], [1.51, 9.95, 10.05], [1.94, 0.16, 5.23], [5.76, 1.35, 1.65], [4.55, 5.68, 0.36], [8.07, 3.57, 0.78], [8.9, 7.94, 4.52], [3.62, 7.39, 6.05], [3.93, 4.99, 4.98], [0.98, 3.34, 9.93], [3.58, 2.38, 3.91], [8.87, 2.59, 8.65], [7.07, 6.51, 2.13], [4.55, 7.85, 3.55], [1.01, 1.06, 7.77], [5.71, 3.48, 9.61], [2.71, 5.61, 2.71], [2.4, 0.48, 2.04], [4.33, 1.67, 6.95], [10.42, 4.76, 1.91], [5.88, 9.29, 5.93]], "O": [[5.04, 5.55, 7.3], [8.64, 2.59, 5.85], [8.24, 3.97, 3.61], [9.37, 10.34, 6.0], [5.59, 9.44, 8.73], [9.5, 9.36, 1.11], [3.44, 2.89, 1.23], [1.63, 6.02, 10.43], [6.76, 6.27, 5.24], [4.6, 10.35, 3.36], [7.8, 4.89, 8.23], [6.17, 3.48, 5.51], [9.32, 10.06, 8.84], [3.6, 7.46, 8.78], [10.44, 1.69, 1.14], [0.49, 5.08, 4.49], [7.13, 0.5, 7.37], [6.19, 6.54, 9.15], [0.17, 7.36, 1.96], [8.16, 1.36, 2.81], [1.56, 7.52, 4.29], [9.3, 5.5, 6.35], [3.39, 4.1, 8.62], [7.7, 8.02, 10.18], [7.31, 9.34, 2.86], [2.72, 8.12, 1.37], [6.3, 1.33, 4.56], [5.54, 4.11, 2.47], [9.49, 6.18, 9.77], [0.81, 8.65, 7.22]]}}, "density": {"method": "The volume that VASP's r²SCAN+rVV10 gave after the learned potential's quench.", "known_error": "It was 4% from the measured density (root mean square) in 45 oxide glasses and dense films.", "g_per_cm3": 4.97}, "thermal_conductivity": {"method": "Calculated by the harmonic theory of Allen and Feldman, in r²SCAN+rVV10 without spin, by our plane-wave PAW DFT code. That relaxed the cell's atoms again at its volume, to 0.003 eV/Å, and found its force constants by perturbation theory, at 500 eV and Γ. They were interpolated to 4×4×4 wavevectors, with the long-ranged forces of the Born charges. A mode's diffusivity sums its couplings to the others by the heat flux, and we gave that sum's delta function a Gaussian's standard deviation of 1.4 meV, which is four spacings of the lower half of the modes. The modes have Bose–Einstein statistics, and the structure is frozen at every temperature. Anharmonicity, the long free paths of sound waves, any electrons' heat and a film's interfaces are left out.", "known_error": "It usually reads low, and it failed its check on films. For about 55 bulk oxide glasses at room temperature, it gave a median 0.8 of the measured value, and 0.65 to 1.1 for eight in ten. About a quarter of those were measured as diffusivities, which we multiplied by our own heat capacities. For 19 oxide and nitride films the median was 0.8 too, but that range was 0.5 to 1.6, and it predicted the changes between one laboratory's films no better than assuming none. In–Zn and In–Ga–Zn oxides read 0.45 to 0.75, and no oxide of Hf or Zr could be checked. Other temperatures are nearly unchecked, and the cold values can be much lower still, as Si₃N₄'s was at 100 K.", "at_300_k_w_per_m_k": 1.14, "along_x_y_and_z_at_300_k_w_per_m_k": [1.12, 1.12, 1.19], "by_temperature_w_per_m_k": {"100 K": 0.403, "150 K": 0.66, "200 K": 0.869, "250 K": 1.03, "300 K": 1.14, "400 K": 1.29, "500 K": 1.38, "600 K": 1.43}}, "dielectric_response": {"method": "Perturbation theory in r²SCAN+rVV10 by our DFT code, on a shifted 2×2×2 mesh, with the ions' part from the harmonic modes at Γ. One soft mode can dominate that part in a cell.", "known_error": "These weren't themselves checked against measurements. In 356 oxide cells both constants were a median 2% above those of a method in VASP, whose static constant erred by about 25% against measured oxides. That one was 1.6 to 1.8 times too high for five of nine films with much La or Zr, and only 0.4 to 0.6 of the four highest measured constants, those of Nb₂O₅, SrTa₂O₆, LaLuO₃ and a bismuth borate.", "electronic_dielectric_constant": 4.2, "static_dielectric_constant": 14.3, "mean_born_charges_e": {"Al": 2.75, "Hf": 4.39, "N": -2.6, "O": -2.2}}, "notes_on_the_results": {"remarks": ["1 of the 6 melts showed Bragg peaks at first, and ended amorphous only when cooled again, faster."]}, "run_times": ["r²SCAN+rVV10 relaxation, perturbation theory with a field and Allen–Feldman sums in our DFT code (105 atoms): 454 s on 16 vCPUs (AMD EPYC)."]}